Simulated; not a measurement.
{"formula": "PrVO3", "space_group": "P2_1/c", "property": "surface energy and band edges", "of": {"face": "(0 1 0)", "termination": "2 O, with Pr at 0.95 Å beneath it as cut"}, "method": {"name": "r²SCAN+U (U = 1 eV on V) on a slab", "program": "our DFT code"}, "notes": ["The cut breaks 13.9 Pr–O (2.49 to 2.63 Å) and 9.3 V–O (1.98 to 2.01 Å) bonds per nm², for the two new faces together.", "In the slab, the orbitals that have a U started from the crystal's own filling. The free atoms were slightly shaken. The outer ions' other fillings weren't searched, and one may lie lower.", "The slab is bare and stoichiometric. A learned potential (PET-OMat) chose its cut and starting positions, from which r²SCAN+U relaxed it.", "The remaining notes are on the crystal's structure and ground state.", "Pr is calculated as trivalent, with its 4f electrons held in the core, so their moment and levels are left out. Its PAW file is pslibrary's, regenerated with an added f projector that was set by agreement with VASP.", "Pr's filled 4f level can really lie above the anions' bands, and narrow the gap greatly.", "In our tests on oxides, the gap in r²SCAN with a U missed measured ones by 0.5 eV on average, and was about as often too wide as too narrow.", "r²SCAN+U can choose the wrong magnetic order, or give one to a crystal that really has none.", "With a U, an order of the d orbitals can distort a crystal far more than it really does."], "caution": "Some of these results are doubtful; see the notes after them.", "values": {"surface_energy_J_per_m2": null, "ionisation_energy_eV": null, "electron_affinity_eV": null}, "structure": {"cell": {"a": 5.49, "b": 5.575, "c": 9.539, "beta": 124.44}, "sites": [["Pr", "4e", 0.238, 0.0445, 0.7487], ["V", "2a", 0, 0, 0], ["V", "2d", 0.5, 0, 0.5], ["O", "4e", 0.1603, 0.2155, 0.455], ["O", "4e", 0.2483, 0.7122, 0.4587], ["O", "4e", 0.336, 0.0194, 0.2543]], "relaxed_in": "r²SCAN+U (U = 1 eV on V)", "starting_structure": "a calculated one from the Materials Project", "slab": {"atoms": 80, "thickness_A": 11.1, "surface_cell": {"a": 9.54, "b": 9.65, "gamma": 110.2}}}, "ground_state": {"method": "r²SCAN+U", "program": "our DFT code", "energy_above_hull_meV_per_atom": 0, "magnetic_order_without_4f_moments": "antiferromagnetic"}, "notes_on_the_results": {"notes": ["The slab, or the cell that it's set against, may not have kept the crystal's state of spins and orbitals. So its figures are unreliable, and none is given as a value.", "The remaining notes are on the crystal's structure and ground state.", "The crystal's relaxation began in space group Pnma with 20 atoms in the primitive cell, and didn't keep that symmetry."], "on_the_method": {"known_error": "None applies, since it gives no value."}}, "run_times": {"this_property": ["The learned potential PET-OMat, first guess at the structure, which DFT may not use (40 atoms): 7 s on 4 vCPUs (AMD EPYC).", "The learned potential PET-OMat, screening and relaxations of candidate slabs, 5 runs: from 66 s (at most 96 atoms, 1 face) to 5.2 min (at most 200 atoms, 9 faces) on 16 vCPUs (AMD EPYC), summing to 12 min.", "Our DFT code, r²SCAN+U relaxation in a fixed cell, 7 runs (spin-polarised): from 2.8 min (40 atoms, 27 k-points, 5 steps) to 40 min (160 atoms, 3 k-points, cell with vacuum, 11 steps) on 16 vCPUs (Intel Xeon), summing to 81 min.", "Our DFT code, r²SCAN+U relaxation in a fixed cell (240 atoms, 3 k-points, spin-polarised, cell with vacuum, 6 steps): 20 min on 32 vCPUs (Intel Xeon).", "Our DFT code, r²SCAN+U single point, 14 runs (spin-polarised): from 40 s (40 atoms, 36 k-points) to 14 min (120 atoms, 9 k-points, cell with vacuum) on 16 vCPUs (Intel Xeon), summing to 67 min.", "Our DFT code, r²SCAN+U single point, 2 runs (120 atoms, 49 k-points, spin-polarised, cell with vacuum): 28 to 36 min each on 32 vCPUs (Intel Xeon).", "Our DFT code, r²SCAN+U single point with band energies, 3 runs (spin-polarised): from 22 s (40 atoms, 16 k-points, bands at 1 k-point) to 35 min (240 atoms, 3 k-points, bands at 11 k-points, cell with vacuum) on 16 vCPUs (Intel Xeon), summing to 44 min.", "Our DFT code, HSE06 single point with band energies (40 atoms, 16 k-points, bands at 5 k-points, spin-polarised): 25 min on 32 vCPUs (Intel Xeon).", "Our DFT code, HSE06 single point, with its SCF unconverged, 2 runs (spin-polarised, cell with vacuum): 17 min (80 atoms, 4 k-points) and 81 min (160 atoms, 2 k-points) on 32 vCPUs (Intel Xeon).", "Our DFT code, HSE06 single point, out of memory (160 atoms, 2 k-points, spin-polarised, cell with vacuum): 39 s on 16 vCPUs (Intel Xeon).", "Our DFT code, HSE06 single point (80 atoms, 4 k-points, spin-polarised, cell with vacuum): 5.8 h on 32 vCPUs (Intel Xeon).", "Together these used 352 vCPU-hours.", "These runs were for 5 cuts of its faces together."]}}